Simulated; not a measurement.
{"formula": "Ru3Al2B2", "space_group": "Cmmm", "property": "Raman spectrum", "method": {"name": "harmonic modes at Γ, from force constants by perturbation theory in r²SCAN", "program": "The DFT code, with our own scripts for the modes and their symmetries", "known_error": "In our tests on 8 metals, half of 23 measured Raman lines were met within 2.1%, but three were 13 to 15% off."}, "notes": ["Only a few kinds of bond are examined in naming a mode's motion, so it may also stretch others.", "The lines' areas aren't calculated.", "The k-points can move a metal's low modes far: in our tests a denser mesh raised one by half in one metal, and made a large imaginary one real in another."], "caution": "Some of these results are doubtful; see the notes after them.", "values": {"lines_allowed_by_symmetry": 9, "strongest_line_cm-1": null, "strongest_line_percent_of_area": null, "strongest_line_efficiency_1e-9_per_cm_per_sr": null, "total_efficiency_1e-9_per_cm_per_sr": null, "lines": [{"frequency_cm-1": 79, "symmetry": "B1g", "kinetic_energy_and_motion": "Ru 98%"}, {"frequency_cm-1": 92, "symmetry": "B3g", "kinetic_energy_and_motion": "Ru 99%"}, {"frequency_cm-1": 205, "symmetry": "Ag", "kinetic_energy_and_motion": "Ru 98%"}, {"frequency_cm-1": 278, "symmetry": "B3g", "kinetic_energy_and_motion": "Al 99%"}, {"frequency_cm-1": 297, "symmetry": "B1g", "kinetic_energy_and_motion": "Al 98%"}, {"frequency_cm-1": 406, "symmetry": "Ag", "kinetic_energy_and_motion": "Al 97%"}, {"frequency_cm-1": 432, "symmetry": "B3g", "kinetic_energy_and_motion": "B 99%"}, {"frequency_cm-1": 595, "symmetry": "Ag", "kinetic_energy_and_motion": "B 98%; stretches B–B"}, {"frequency_cm-1": 799, "symmetry": "B1g", "kinetic_energy_and_motion": "B 99%; stretches B–B"}], "optical_modes_by_where_symmetry_allows_them": {"Raman": "3Ag + 3B1g + 3B3g", "infrared": "3B1u + 3B2u + 3B3u"}}, "structure": {"cell": {"a": 3.022, "b": 17.645, "c": 2.921}, "sites": [["Ru", "2a", 0, 0, 0], ["Ru", "4i", 0, 0.1749, 0], ["Al", "4j", 0, 0.4211, 0.5], ["B", "4j", 0, 0.2779, 0.5]], "relaxed_in": "r²SCAN", "starting_structure": "a calculated one from the Materials Project"}, "ground_state": {"method": "r²SCAN", "program": "dft", "energy_above_hull_meV_per_atom": 81, "magnetic_order": "none"}, "notes_on_the_results": {"notes": ["In r²SCAN the crystal has no gap, so any laser would be in resonance.", "A separate calculation of its harmonic spectrum, by frozen waves, found no imaginary mode at its own wavevectors."]}, "run_times": {"this_property": ["r²SCAN DFPT Γ-point phonons with their ground state (7 atoms, 1,152 k-points): 7.5 min on 16 vCPUs (AMD EPYC)."]}}